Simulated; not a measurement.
{"formula": "NbO2", "space_group": "I4_1/a", "property": "large polarons", "method": {"name": "r²SCAN, by Fröhlich's model and Feynman's solution of it, from the band masses, the Born charges and the vibrations at Γ", "program": "dft", "known_error": "In our tests on six simple semiconductors and halides, the electrons' coupling lay within 20% of the value that follows from measurements in five (listed by Devreese, arXiv:cond-mat/0004497) and was half of it in CuCl (whose measured phonon we took from memory), and holes, edges of d or f bands and compounds of Pb, Bi or Po weren't tested."}, "notes": ["Masses are in electron masses, at the polar phonons' energy from each band edge, and α is the Fröhlich coupling. The model leaves out short-range forces, which can trap a carrier whatever its α.", "Here k is in the reciprocal vectors of the cell that is given.", "The remaining notes are on the crystal's structure and ground state.", "A crystal with this formula and space group has been made, but this one began from another, predicted structure, and needn't have the same arrangement of atoms."], "caution": "Some of these results are doubtful; see the notes after them.", "structure": {"origin_choice": 2, "cell": {"a": 9.688, "c": 5.991}, "sites": [["Nb", "16f", 0.0115, 0.0078, 0.2767], ["O", "16f", 0.1027, 0.4012, 0.0078], ["O", "16f", 0.1094, 0.3851, 0.4868]], "relaxed_in": "r²SCAN", "starting_structure": "a calculated one from the Open Quantum Materials Database"}, "values": {"electron_frohlich_coupling": 0.738, "electron_polaron_binding_meV": 46, "electron_polaron_mass_m_e": 0.94, "hole_frohlich_coupling": null, "hole_polaron_binding_meV": null, "hole_polaron_mass_m_e": null, "mean_longitudinal_polar_phonon_meV": 62}, "ground_state": {"method": "r²SCAN", "program": "dft", "energy_above_hull_meV_per_atom": 0, "magnetic_order": "none"}, "notes_on_the_results": {"notes": ["ε∞ is 10.88 and ε₀ is 28.0, and 1/ε∞ − 1/ε₀, as a mean over directions, is 0.0557. The longitudinal polar modes that screen most lie between 40 and 91 meV.", "Electrons, at Γ: the conductivity mass is 0.82, and α uses ⟨√m⟩² = 0.79. Summed over the polar modes, α is 0.74, and with a mean phonon of 62 meV the length √(ħ/2mω) is 8.8 Å. The polaron is bound by 46.3 meV, and its mass is 0.94.", "Holes, at the zone-boundary point k = (0.5, 0, 0.5): the conductivity mass is 4.0, and α uses ⟨√m⟩² = 5.5. Summed over the polar modes, α is 2.01, and with a mean phonon of 63 meV the length √(ħ/2mω) is 3.3 Å. The polaron is bound by 130 meV, and its mass is 7.5. With the band's anisotropy, the coupling adds to the polaron's mass, to first order, as α = 3.14 would in a round band. By direction and band, the masses run from about 1.4 to 39 or more, so one mass stands for them only roughly. So heavy a carrier, with so short a length, may really be a small polaron, which this model doesn't describe. The band is no ellipsoid, and by a rough estimate its warping could change the polaron's mass by over a fifth. None of these numbers for the holes counts as a value, since in some directions their band turns back short of the energy at which its mass is fitted, so that the fitted masses jump from one direction to the next.", "Each band within 0.12 eV of an edge is calculated out to 0.4 Å⁻¹ from it, and interpolated smoothly between the calculated directions. The conductivity mass is from the carriers' mean squared speed in those bands, by Boltzmann's weights. Their kT is set to two fifths of the phonons' energy, so that a parabolic band's current would be carried at that energy.", "For the coupling and the range of masses, a band is taken as a parabola in each direction, which understates α and the polaron's mass where it flattens further out. Where it doesn't reach the phonons' energy, the parabola is fitted where it comes nearest to that, and is rough. In the coupling, a split-off band counts by its Boltzmann factor at 300 K, or is left out if it's over 0.04 eV away and flat in some direction. A polaron's mass is the conductivity mass times the factor that Feynman's whole solution gives for the ellipsoid that best fits its band.", "With so narrow a calculated gap, ε∞ and a light band's mass can be far off, and the polarons' values with them.", "The remaining notes are on the crystal's structure and ground state.", "At its size, the gap in r²SCAN is typically 20 to 40% too narrow, by our tests, and can be under half the real one."]}, "run_times": {"this_property": ["r²SCAN DFPT Γ-point phonons, permittivity and Born charges with their ground state (24 atoms, 160 k-points, further k-points of its own for the field's response): 1.9 min on 16 vCPUs (AMD EPYC).", "r²SCAN single point with band energies, 2 runs (24 atoms, 96 k-points): 10 s (bands at 49 k-points) and 20 s (bands at 189 k-points) on 16 vCPUs (AMD EPYC).", "Together these used 38 vCPU-minutes."]}}